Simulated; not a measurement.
{"formula": "AcNbO4", "space_group": "I4_1/a", "property": "elastic stiffness", "method": {"name": "r²SCAN, from the stresses under strains of about 1% with the atoms relaxed, at 0 K", "program": "dft", "known_error": "In our tests of r²SCAN on semiconductors and insulators without moments, the bulk modulus was typically 6% from the measured one (167 crystals), and the shear modulus 4%, mostly too high (57)."}, "notes": ["The constants are the independent ones, in Voigt's notation, with x along a and y in the plane of a and b.", "The first three moduli are a polycrystal's, as Hill's means of Reuss's and Voigt's bounds, and they give the sound speeds and the Debye temperature. The hydrostatic bulk modulus is a single crystal's, in the limit of zero pressure. The minimum conductivity is Cahill's estimate of what vibrations alone would carry in the same solid fully disordered, at high temperature, and isn't the crystal's.", "An elastically stable crystal can still have unstable vibrations.", "The values leave out spin–orbit coupling.", "The remaining notes are on the crystal's structure and ground state.", "In a wide-gap oxide of Ti, V, Nb, Ta, Mo or W, the gap in r²SCAN is typically 0 to 15% below the measured edge of absorption, by our tests."], "caution": "Some of these results are doubtful; see the notes after them.", "values": {"bulk_modulus_GPa": 110, "shear_modulus_GPa": 36.2, "young_modulus_GPa": 97.8, "poisson_ratio": 0.35, "elastically_stable": true, "elastic_constants_GPa": {"C11": 175, "C12": 112, "C13": 71.7, "C33": 148, "C44": 38.9, "C66": 55.0, "C16": -29.2}, "density_g_per_cm3": 6.94, "hydrostatic_bulk_modulus_GPa": 109, "bulk_modulus_bounds_GPa": [109, 112], "shear_modulus_bounds_GPa": [29.6, 42.8], "universal_anisotropy_index": 2.3, "bulk_over_shear_modulus": 3.05, "young_moduli_along_x_y_z_GPa": [56.7, 56.7, 112], "linear_compressibilities_along_x_y_z_per_TPa": [2.37, 2.37, 4.47], "longitudinal_sound_speed_km_per_s": 4.78, "transverse_sound_speed_km_per_s": 2.28, "mean_sound_speed_km_per_s": 2.57, "debye_temperature_K": 308, "minimum_lattice_thermal_conductivity_W_per_m_K": 0.84}, "structure": {"origin_choice": 2, "cell": {"a": 5.52, "c": 12.058}, "sites": [["Ac", "4a", 0, 0.25, 0.125], ["Nb", "4b", 0, 0.25, 0.625], ["O", "16f", 0.1499, 0.0082, 0.7082]], "relaxed_in": "r²SCAN", "starting_structure": "a calculated one, made by putting other elements into a structure from the Materials Project or the Crystallography Open Database and relaxing it with the learned potential PET-OMat"}, "ground_state": {"method": "r²SCAN", "program": "dft", "energy_above_hull_meV_per_atom": 0, "magnetic_order": "none"}, "notes_on_the_results": {"notes": ["The crystal is so anisotropic that its polycrystal's shear modulus, and what follows from that, is only a rough guide."]}, "run_times": {"this_property": ["r²SCAN relaxation in a fixed cell for the elastic constants, 3 runs (12 atoms, 128 k-points): from 30 s (4 steps) to 3.4 min (5 steps) on 4 vCPUs (AMD EPYC), summing to 6.0 min.", "r²SCAN relaxation in a fixed cell for the elastic constants, 2 runs (12 atoms, 128 k-points): 9 s (3 steps) and 57 s (7 steps) on 16 vCPUs.", "Together these used 42 vCPU-minutes."]}}